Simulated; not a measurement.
{"formula": "P4N4F8", "space_group": "P2_1/c", "property": "refractive index and optical absorption", "method": {"name": "r²SCAN+rVV10 by independent particles, moved to HSE06's gap, without excitons, local fields, phonons or spin–orbit coupling", "program": "dft", "known_error": "In our tests on three crystals of molecules or rare-gas atoms the refractive index was 6 to 9% too high, partly because their relaxed cells are denser than the measured ones."}, "notes": ["The onsets rest on HSE06's gap, which is too narrow in such crystals, and leave out excitons, which lower a real edge and so take back much of that error, or reverse it. In our two tests, that gap lay 0.3 and 0.4 eV above the measured edge of absorption.", "The remaining notes are on the crystal's structure and ground state.", "In a crystal of molecules, the gap in r²SCAN+rVV10 was typically 35 to 45% narrower than by G₀W₀ in our tests."], "caution": "The crystal's structure or ground state is in some doubt; see the notes after the results.", "structure": {"cell": {"a": 4.676, "b": 13.396, "c": 7.215, "beta": 108.86}, "sites": [["P", "4e", 0.0609, 0.1206, 0.189], ["P", "4e", 0.3528, 0.5713, 0.7108], ["N", "4e", 0.2155, 0.6102, 0.4987], ["N", "4e", 0.2817, 0.0333, 0.2769], ["F", "4e", 0.0589, 0.6585, 0.1493], ["F", "4e", 0.3094, 0.6498, 0.855], ["F", "4e", 0.2507, 0.2119, 0.1707], ["F", "4e", 0.3009, 0.0781, 0.7392]], "relaxed_in": "r²SCAN+rVV10", "starting_structure": "a calculated one from the Materials Project"}, "values": {"refractive_index_at_long_wavelengths": 1.53, "electronic_permittivity": 2.33, "refractive_index_at_589_nm": 1.54, "refractive_index_at_589_nm_by_polarisation": {"at 25° from a": 1.49, "along b": 1.54, "at 44° from c": 1.58}, "birefringence_at_long_wavelengths": 0.093, "birefringence_at_589_nm": 0.098, "abbe_number": 72, "onset_of_direct_absorption_at_1_per_μm_eV": 7.93, "onset_above_band_gap_eV": 0.82, "onset_of_direct_absorption_at_10_per_μm_eV": 9.11, "direct_absorption_at_589_nm_per_μm": 0, "efficiency_of_an_ideal_solar_cell_0.5_μm_thick_by_direct_absorption_percent": 0.0}, "measured": ["Measured: refractive index 1.428 (monoclinic, single crystal, middle principal value).", "Measured: refractive index 1.46 (at 589 nm, greatest principal value).", "Measured: refractive index 1.43 (at 589 nm, middle principal value).", "Measured: refractive index 1.428 (at 589 nm, middle principal value, 293 K).", "Measured: refractive index 1.463 (monoclinic, single crystal, greatest principal value).", "Measured: refractive index 1.463 (at 589 nm, greatest principal value, 293 K)."], "ground_state": {"method": "r²SCAN+rVV10", "program": "dft", "energy_above_hull_meV_per_atom": 0, "magnetic_order": "none"}, "notes_on_the_results": {"notes": ["Every transition is moved up by 1.11 eV, which makes the least direct gap 7.37 eV, as in HSE06. The band gap in HSE06 is 7.11 eV, and without phonons nothing is absorbed between the two.", "The transition across r²SCAN+rVV10's least direct gap, at Γ, is forbidden or nearly so: its Kane energy 2|p|²/m is under 0.01 eV. The first transition at that point whose mean Kane energy is 1 eV or more lies 1.34 eV higher.", "Direct absorption that is under 1 per μm, but can still matter in a thick piece, begins at the least direct gap of 7.37 eV.", "Some polarisation reaches 1 per μm at 7.89 eV, and at 8.52 eV all of them do, a spread of 0.63 eV. The first polarisation lies at 32° from c and the last at 25° from a, 78° apart. In between, the strongest absorption falls back to 1.6 per μm, at 8.12 eV.", "Up to 14 eV, the mean ε₂, smoothed by 0.1 eV, has peaks of 4.4 at 9.4 eV and 6.0 at 10.2 eV.", "The remaining notes are on the crystal's structure and ground state.", "The crystal's relaxation moved far from the starting structure."]}, "run_times": {"this_property": ["HSE06 single point with band energies (32 atoms, 12 k-points, bands at 4 k-points): 30 s on 16 vCPUs (Intel Xeon).", "r²SCAN+rVV10 single point with independent-particle optics (32 atoms, 48 k-points, 24-point k-mesh for the optics, 195 bands, k·p interpolation between the k-points): 48 s on 16 vCPUs (Intel Xeon).", "r²SCAN+rVV10 single point with independent-particle optics (32 atoms, 48 k-points, 1 k-point for the optics, 65 empty bands): 31 s on 16 vCPUs (Intel Xeon).", "Together these used 29 vCPU-minutes."]}}